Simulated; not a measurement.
{"material": "Au₃In on 4H-SiC(0001)", "family": "contacts to silicon carbide", "design": {"semiconductor": "4H-SiC", "face": "(0001)", "contact": "Au3In"}, "name": "Au₃In on 4H-SiC(0001)", "semiconductor": "4H-SiC", "semiconductor_face": "(0001)", "contact": "Au3In", "contact_structure": "relaxed from COD 1510500", "contact_space_group": "Pmmn", "spin": "none, so any magnetic order is left out", "terminating_element": null, "segregated_element": null, "method": "Periodic cells of alternating semiconductor and contact, each with two interfaces and its own orientation of the contact, which takes the strain. The learned potential PET-MAD chose each cell's endings and arrangement. Our DFT code then relaxed all but the semiconductor's middle in r²SCAN (PAW, 480 eV). A barrier joins r²SCAN's Fermi level to the bulk's HSE06 band edges through the electrostatic potential in that middle, with spin–orbit coupling in the valence edge. It is the named face's, and the interface energy is the mean of that face's and the opposite one's. The interface energy is against the bulk semiconductor and the strained contact, whose strain energy is the learned potential's, at the chemical potentials given, which are in the middle of any range that is left free, and against the pure element for any added atoms. That with no reservoir has each cell at the potentials that favour it least, of those that the two crystals allow. A relaxation has settled once its forces are under 0.12 eV/Å and the next step promises under 0.03 eV, or once they are under 0.35 eV/Å and two steps have gained under 0.03 eV.", "check_against_measurements": {"summary": "This method failed its comparison with measurements on such contacts. Against 8 published barriers of cleanly laid or reacted contacts on bare 6H-SiC, it was 0.39 eV off (root mean square), and 0.18 eV too high on average. Seven more, on oxygen-covered 3C-SiC, were 0.71 eV too low. Over all 15, the difference between two contacts was 0.51 eV off, which is worse than the 0.41 eV of predicting none, and had the right sign in only 12 of 23 pairs that differ by 0.2 eV or more. Most compounds, and interface energies, are unchecked. The calculated gaps are 0.11 to 0.14 eV under the measured ones in Hara's thesis (Kyoto University). So these values are this method's, and aren't known to be a real contact's.", "properties": {}}, "notes": ["on this polar face the barrier is rough, as the potential's slope in the semiconductor's middle is followed in a straight line to the face", "every interface is clean and at 0 K; the search lets the outer 3 to 4 Å of each crystal mix, which for a reactive metal can take up most or all of the contact, as that may be only 11 Å thick", "the search is short and can miss the lowest arrangement, and the barriers have no image lowering or band bending", "the k-mesh is shifted to leave out the zone's centre, so states at a band's very edge aren't sampled; a negative barrier means that the Fermi level lies in the band, and its size is rough", "VASP supplied the band edges' small steps from the k-mesh to the true extrema, and the spin–orbit shift", "the search could add or remove outer atoms, so the element that meets the contact needn't be the one that usually ends this face"], "electron_barrier_eV": 1.62, "hole_barrier_eV": 1.52, "hse06_band_gap_eV": 3.14, "interface_energy_J_per_m2": 1.41, "interface_energy_with_no_reservoir_J_per_m2": 1.54, "values_are": "means over the cells", "cells_without_a_result": 0, "barrier_standard_error_eV": 0.19, "barrier_standard_error_is": "from the 0.27 eV by which such a contact's cells usually scatter", "chemical_potentials_against_the_elements_eV": {"Si": -0.36, "C": -0.36, "Au": -0.1, "In": -0.29}, "cells": [{"contact_face": "(100)", "contact_strains_percent": [3.3, 2.0], "area_angstrom2": 32.8, "formula": "C36Au21In7Si36", "electron_barrier_eV": 1.72, "hole_barrier_eV": 1.41, "interface_energy_J_per_m2": 1.44, "rough_electron_barrier_at_the_opposite_face_eV": 2.82, "k_mesh": [6, 4, 1], "largest_force_eV_per_angstrom": 0.066, "relaxation_settled": true, "thickest_mixed_layer_angstrom": 0.0, "contact_atoms": 28, "contact_atoms_over_3.6_angstrom_from_the_semiconductors": 20, "structure_from_the_learned_potential": {"lattice_angstrom": [[0.0, 5.327, 0.0], [-6.152, 0.0, 0.0], [-3.054, 1.768, 39.297]], "species": ["In", "Au", "Au", "Au", "In", "Au", "Au", "Au", "C", "C", "C", "C", "Si", "Si", "Si", "Si", "C", "C", "C", "C", "Si", "Si", "Si", "Si", "C", "C", "C", "C", "Si", "Si", "Si", "Si", "C", "C", "C", "C", "Si", "Si", "Si", "Si", "C", "C", "C", "C", "Si", "Si", "Si", "Si", "C", "C", "C", "C", "Si", "Si", "Si", "Si", "C", "C", "C", "C", "Si", "Si", "Si", "Si", "C", "C", "C", "C", "Si", "Si", "Si", "Si", "C", "C", "C", "C", "Si", "Si", "Si", "Si", "Au", "Au", "Au", "In", "Au", "Au", "Au", "In", "In", "Au", "Au", "Au", "In", "Au", "Au", "Au", "In", "Au", "Au", "Au"], "cartesian_positions_angstrom": [[-1.55, 4.444, -14.786], [-4.624, 4.477, -14.824], [-0.042, 1.756, -14.817], [-3.054, 1.754, -14.817], [-4.62, 2.685, -12.549], [-1.544, 2.624, -12.517], [-6.138, 0.012, -12.516], [-3.104, 0.012, -12.515], [-1.54, 2.662, -10.354], [-6.152, 5.323, -10.351], [-3.08, 5.324, -10.351], [-4.617, 2.662, -10.339], [-1.541, 4.436, -9.813], [-3.073, 1.771, -9.798], [-0.008, 1.769, -9.798], [-4.616, 4.443, -9.792], [-3.077, 1.773, -7.873], [-1.539, 4.437, -7.877], [-6.153, 1.774, -7.872], [-4.615, 4.437, -7.869], [-3.075, 3.55, -7.261], [-6.154, 3.55, -7.26], [-1.538, 0.884, -7.26], [-4.615, 0.886, -7.259], [-6.152, 3.551, -5.347], [-1.538, 0.887, -5.348], [-3.075, 3.55, -5.348], [-4.613, 0.887, -5.347], [-4.613, 4.438, -4.736], [-6.152, 1.775, -4.736], [-1.538, 4.439, -4.736], [-3.076, 1.775, -4.736], [-4.614, 4.44, -2.836], [-6.152, 1.776, -2.836], [-1.538, 4.44, -2.836], [-3.076, 1.776, -2.836], [-3.076, 5.327, -2.205], [-4.614, 2.664, -2.205], [0.0, 0.0, -2.205], [-1.538, 2.664, -2.205], [-3.076, 5.327, -0.312], [-4.614, 2.664, -0.312], [0.0, 0.0, -0.312], [-1.538, 2.664, -0.312], [-4.614, 4.44, 0.312], [-6.152, 1.776, 0.312], [-1.538, 4.44, 0.312], [-3.076, 1.776, 0.312], [-4.614, 4.44, 2.199], [-6.152, 1.776, 2.199], [-1.538, 4.44, 2.199], [-3.076, 1.776, 2.199], [-6.152, 3.552, 2.83], [-1.538, 0.888, 2.83], [-3.076, 3.552, 2.83], [-4.614, 0.888, 2.83], [-6.151, 3.553, 4.727], [-1.537, 0.889, 4.727], [-3.075, 3.553, 4.727], [-4.612, 0.888, 4.727], [-4.613, 4.44, 5.35], [-6.15, 1.777, 5.349], [-1.537, 4.441, 5.35], [-3.075, 1.777, 5.35], [-4.614, 4.441, 7.241], [-3.077, 1.778, 7.24], [-6.15, 1.779, 7.239], [-1.537, 4.442, 7.242], [-3.078, 5.331, 7.87], [-1.538, 2.663, 7.87], [-6.149, 5.332, 7.871], [-4.613, 2.667, 7.876], [-3.08, 5.332, 9.767], [-1.539, 2.663, 9.765], [-6.148, 5.334, 9.768], [-4.613, 2.667, 9.774], [-1.538, 4.442, 10.372], [-3.075, 1.779, 10.426], [-6.151, 1.78, 10.427], [-4.613, 4.445, 10.43], [-0.018, 1.799, 12.838], [-3.059, 1.8, 12.839], [-4.615, 4.392, 12.842], [-1.538, 4.463, 12.994], [-3.112, 3.513, 15.222], [-6.1, 3.513, 15.222], [-1.531, 0.934, 15.224], [-4.61, 0.88, 15.191], [-1.532, 4.423, 17.503], [-6.147, 1.782, 17.555], [-3.061, 1.782, 17.556], [-4.604, 4.469, 17.558], [-4.607, 0.919, 19.848], [-1.528, 0.844, 19.857], [-3.054, 3.547, 19.851], [-6.155, 3.547, 19.852], [-1.529, 4.42, 22.195], [-6.138, 1.784, 22.149], [-3.067, 1.785, 22.149], [-4.602, 4.473, 22.144]]}, "structure_relaxed_in_r2scan": {"lattice_angstrom": [[0.0, 5.327, 0.0], [-6.152, 0.0, 0.0], [-3.062, 1.755, 39.24]], "species": ["In", "Au", "Au", "Au", "In", "Au", "Au", "Au", "C", "C", "C", "C", "Si", "Si", "Si", "Si", "C", "C", "C", "C", "Si", "Si", "Si", "Si", "C", "C", "C", "C", "Si", "Si", "Si", "Si", "C", "C", "C", "C", "Si", "Si", "Si", "Si", "C", "C", "C", "C", "Si", "Si", "Si", "Si", "C", "C", "C", "C", "Si", "Si", "Si", "Si", "C", "C", "C", "C", "Si", "Si", "Si", "Si", "C", "C", "C", "C", "Si", "Si", "Si", "Si", "C", "C", "C", "C", "Si", "Si", "Si", "Si", "Au", "Au", "Au", "In", "Au", "Au", "Au", "In", "In", "Au", "Au", "Au", "In", "Au", "Au", "Au", "In", "Au", "Au", "Au"], "cartesian_positions_angstrom": [[-1.543, 4.491, -14.793], [-4.619, 4.456, -14.828], [-0.008, 1.778, -14.793], [-3.078, 1.779, -14.793], [-4.618, 2.699, -12.501], [-1.541, 2.615, -12.511], [-6.143, 0.003, -12.509], [-3.092, 0.003, -12.509], [-1.54, 2.665, -10.349], [-6.15, 5.326, -10.344], [-3.081, 5.326, -10.345], [-4.616, 2.664, -10.318], [-1.54, 4.439, -9.797], [-3.072, 1.771, -9.782], [-0.008, 1.77, -9.782], [-4.616, 4.445, -9.775], [-3.076, 1.772, -7.873], [-1.539, 4.437, -7.879], [-6.154, 1.772, -7.873], [-4.615, 4.436, -7.869], [-3.075, 3.548, -7.252], [-6.155, 3.548, -7.252], [-1.539, 0.882, -7.252], [-4.615, 0.885, -7.251], [-6.153, 3.547, -5.349], [-1.539, 0.884, -5.348], [-3.076, 3.548, -5.349], [-4.614, 0.884, -5.348], [-4.614, 4.436, -4.731], [-6.152, 1.773, -4.731], [-1.538, 4.437, -4.73], [-3.076, 1.774, -4.731], [-4.614, 4.44, -2.836], [-6.152, 1.776, -2.836], [-1.538, 4.44, -2.836], [-3.076, 1.776, -2.836], [-3.076, 5.327, -2.205], [-4.614, 2.664, -2.205], [0.0, 0.0, -2.205], [-1.538, 2.664, -2.205], [-3.076, 5.327, -0.312], [-4.614, 2.664, -0.312], [0.0, 0.0, -0.312], [-1.538, 2.664, -0.312], [-4.614, 4.44, 0.312], [-6.152, 1.776, 0.312], [-1.538, 4.44, 0.312], [-3.076, 1.776, 0.312], [-4.614, 4.44, 2.199], [-6.152, 1.776, 2.199], [-1.538, 4.44, 2.199], [-3.076, 1.776, 2.199], [-6.152, 3.552, 2.83], [-1.538, 0.888, 2.83], [-3.076, 3.552, 2.83], [-4.614, 0.888, 2.83], [-6.151, 3.55, 4.729], [-1.538, 0.888, 4.73], [-3.076, 3.55, 4.729], [-4.613, 0.886, 4.729], [-4.613, 4.438, 5.351], [-6.15, 1.776, 5.351], [-1.538, 4.44, 5.35], [-3.077, 1.776, 5.351], [-4.613, 4.438, 7.245], [-3.077, 1.776, 7.244], [-6.149, 1.777, 7.244], [-1.537, 4.44, 7.246], [-3.079, 5.33, 7.874], [-1.537, 2.661, 7.871], [-6.147, 5.331, 7.874], [-4.613, 2.665, 7.882], [-3.082, 5.333, 9.778], [-1.537, 2.659, 9.773], [-6.144, 5.333, 9.778], [-4.613, 2.664, 9.788], [-1.537, 4.439, 10.342], [-3.074, 1.778, 10.427], [-6.152, 1.777, 10.427], [-4.612, 4.439, 10.428], [0.002, 1.785, 12.843], [-3.073, 1.785, 12.843], [-4.611, 4.405, 12.847], [-1.535, 4.444, 12.936], [-3.08, 3.528, 15.22], [-6.137, 3.528, 15.221], [-1.533, 0.861, 15.235], [-4.608, 0.941, 15.233], [-1.531, 4.397, 17.541], [-6.142, 1.793, 17.571], [-3.072, 1.793, 17.571], [-4.607, 4.496, 17.562], [-4.606, 0.929, 19.838], [-1.53, 0.845, 19.842], [-3.054, 3.559, 19.838], [-6.158, 3.559, 19.838], [-1.529, 4.398, 22.132], [-6.134, 1.792, 22.108], [-3.076, 1.791, 22.108], [-4.605, 4.486, 22.119]]}}, {"contact_face": "(010)", "contact_strains_percent": [3.3, -2.5], "area_angstrom2": 49.2, "formula": "C48Au31In11Si52", "electron_barrier_eV": 1.51, "hole_barrier_eV": 1.63, "interface_energy_J_per_m2": 1.37, "rough_electron_barrier_at_the_opposite_face_eV": 1.75, "k_mesh": [6, 4, 1], "largest_force_eV_per_angstrom": 0.048, "relaxation_settled": true, "thickest_mixed_layer_angstrom": 0.0, "contact_atoms": 42, "contact_atoms_over_3.6_angstrom_from_the_semiconductors": 29, "structure_from_the_learned_potential": {"lattice_angstrom": [[0.0, 5.327, 0.0], [-9.227, 0.0, 0.0], [-2.079, -0.087, 38.55]], "species": ["Au", "Au", "In", "In", "Au", "Au", "Au", "Au", "Au", "Au", "In", "Au", "Si", "Si", "Si", "Si", "C", "C", "C", "C", "C", "C", "Si", "Si", "Si", "Si", "Si", "Si", "C", "C", "C", "C", "C", "C", "Si", "Si", "Si", "Si", "Si", "Si", "C", "C", "C", "C", "C", "C", "Si", "Si", "Si", "Si", "Si", "Si", "C", "C", "C", "C", "C", "C", "Si", "Si", "Si", "Si", "Si", "Si", "C", "C", "C", "C", "C", "C", "Si", "Si", "Si", "Si", "Si", "Si", "C", "C", "C", "C", "C", "C", "Si", "Si", "Si", "Si", "Si", "Si", "C", "C", "C", "C", "C", "C", "Si", "Si", "Si", "Si", "Si", "Si", "C", "C", "C", "C", "C", "C", "Si", "Si", "Si", "Si", "Si", "Si", "Au", "Au", "Au", "Au", "In", "In", "Au", "Au", "Au", "Au", "In", "In", "Au", "Au", "Au", "Au", "Au", "Au", "In", "In", "Au", "Au", "Au", "Au", "Au", "Au", "In", "In", "Au", "Au"], "cartesian_positions_angstrom": [[-5.322, 2.752, -14.423], [-0.823, 2.756, -14.422], [-3.078, 4.536, -13.279], [-7.686, 3.899, -13.263], [-0.533, 0.43, -12.928], [-5.616, 0.435, -12.921], [-3.072, 1.878, -12.73], [-5.309, 3.302, -11.353], [-0.849, 3.3, -11.358], [-7.691, 1.482, -11.214], [-7.695, 4.287, -10.134], [-3.082, 1.874, -9.936], [-5.696, 1.456, -9.764], [-0.46, 1.457, -9.764], [-4.32, 4.769, -9.714], [-1.833, 4.768, -9.716], [-6.113, 1.76, -7.922], [-0.041, 1.762, -7.924], [-4.587, 4.454, -7.855], [-1.566, 4.453, -7.856], [-7.69, 4.414, -7.895], [-3.076, 1.788, -7.734], [-7.69, 0.874, -7.325], [-6.144, 3.549, -7.3], [-0.008, 3.55, -7.299], [-3.076, 3.548, -7.204], [-4.597, 0.892, -7.187], [-1.555, 0.892, -7.187], [-9.23, 3.546, -5.381], [-1.531, 0.885, -5.315], [-6.147, 3.546, -5.382], [-7.689, 0.891, -5.397], [-3.076, 3.561, -5.318], [-4.62, 0.886, -5.315], [-7.689, 4.439, -4.751], [-9.219, 1.777, -4.73], [-4.62, 4.436, -4.716], [-6.161, 1.778, -4.731], [-1.532, 4.434, -4.716], [-3.075, 1.779, -4.709], [-7.69, 4.44, -2.836], [-9.227, 1.776, -2.836], [-4.614, 4.44, -2.836], [-6.152, 1.776, -2.836], [-1.538, 4.44, -2.836], [-3.076, 1.776, -2.836], [-6.152, 5.327, -2.205], [-7.69, 2.664, -2.205], [-3.076, 5.327, -2.205], [-4.614, 2.664, -2.205], [0.0, 0.0, -2.205], [-1.538, 2.664, -2.205], [-6.152, 5.327, -0.312], [-7.69, 2.664, -0.312], [-3.076, 5.327, -0.312], [-4.614, 2.664, -0.312], [0.0, 0.0, -0.312], [-1.538, 2.664, -0.312], [-7.69, 4.44, 0.312], [-9.227, 1.776, 0.312], [-4.614, 4.44, 0.312], [-6.152, 1.776, 0.312], [-1.538, 4.44, 0.312], [-3.076, 1.776, 0.312], [-7.69, 4.44, 2.199], [-9.227, 1.776, 2.199], [-4.614, 4.44, 2.199], [-6.152, 1.776, 2.199], [-1.538, 4.44, 2.199], [-3.076, 1.776, 2.199], [-9.227, 3.552, 2.83], [-1.538, 0.888, 2.83], [-6.152, 3.552, 2.83], [-7.69, 0.888, 2.83], [-3.076, 3.552, 2.83], [-4.614, 0.888, 2.83], [-9.226, 3.552, 4.728], [-1.537, 0.888, 4.727], [-6.153, 3.552, 4.728], [-7.69, 0.89, 4.728], [-3.075, 3.554, 4.727], [-4.613, 0.889, 4.727], [-7.69, 4.442, 5.35], [-9.227, 1.776, 5.353], [-4.614, 4.441, 5.348], [-6.152, 1.776, 5.349], [-1.536, 4.44, 5.348], [-3.075, 1.777, 5.347], [-3.075, 1.776, 7.237], [-1.536, 4.442, 7.239], [-6.153, 1.777, 7.24], [-7.69, 4.443, 7.242], [-4.614, 4.442, 7.24], [-9.227, 1.777, 7.25], [-4.613, 2.662, 7.864], [-3.072, 5.328, 7.868], [-1.542, 2.669, 7.869], [-7.686, 2.671, 7.873], [-6.154, 5.33, 7.872], [-9.227, 5.325, 7.877], [-4.612, 2.659, 9.753], [-1.548, 2.672, 9.764], [-3.072, 5.324, 9.765], [-7.685, 2.68, 9.772], [-6.155, 0.005, 9.775], [-0.003, 5.324, 9.786], [-9.23, 1.788, 10.361], [-4.612, 4.432, 10.369], [-3.08, 1.77, 10.418], [-6.146, 1.784, 10.421], [-1.544, 4.438, 10.441], [-7.684, 4.453, 10.448], [-3.084, 1.773, 12.8], [-6.154, 1.771, 12.807], [-1.499, 4.503, 12.871], [-7.681, 4.435, 12.876], [-9.22, 1.883, 12.936], [-4.544, 4.36, 13.01], [-5.05, 0.676, 15.136], [-0.644, 0.594, 15.218], [-7.546, 2.464, 15.132], [-2.794, 2.464, 15.372], [-7.427, 5.13, 16.419], [-2.879, 5.048, 16.64], [-0.491, 3.412, 16.657], [-5.222, 3.3, 16.494], [-7.442, 2.442, 18.127], [-2.862, 2.451, 18.238], [-0.521, 0.773, 18.138], [-5.166, 0.714, 18.09], [-0.523, 3.431, 19.628], [-5.172, 3.429, 19.6], [-7.452, 5.162, 19.61], [-2.852, 5.154, 19.641], [-0.538, 0.774, 21.17], [-5.156, 0.826, 21.154], [-7.447, 2.536, 21.147], [-2.859, 2.544, 21.171], [-7.49, 5.393, 22.77], [-2.822, 5.392, 22.772], [-0.531, 3.494, 22.562], [-5.159, 3.629, 22.576]]}, "structure_relaxed_in_r2scan": {"lattice_angstrom": [[0.0, 5.327, 0.0], [-9.227, 0.0, 0.0], [-2.068, -0.207, 38.461]], "species": ["Au", "Au", "In", "In", "Au", "Au", "Au", "Au", "Au", "Au", "In", "Au", "Si", "Si", "Si", "Si", "C", "C", "C", "C", "C", "C", "Si", "Si", "Si", "Si", "Si", "Si", "C", "C", "C", "C", "C", "C", "Si", "Si", "Si", "Si", "Si", "Si", "C", "C", "C", "C", "C", "C", "Si", "Si", "Si", "Si", "Si", "Si", "C", "C", "C", "C", "C", "C", "Si", "Si", "Si", "Si", "Si", "Si", "C", "C", "C", "C", "C", "C", "Si", "Si", "Si", "Si", "Si", "Si", "C", "C", "C", "C", "C", "C", "Si", "Si", "Si", "Si", "Si", "Si", "C", "C", "C", "C", "C", "C", "Si", "Si", "Si", "Si", "Si", "Si", "C", "C", "C", "C", "C", "C", "Si", "Si", "Si", "Si", "Si", "Si", "Au", "Au", "Au", "Au", "In", "In", "Au", "Au", "Au", "Au", "In", "In", "Au", "Au", "Au", "Au", "Au", "Au", "In", "In", "Au", "Au", "Au", "Au", "Au", "Au", "In", "In", "Au", "Au"], "cartesian_positions_angstrom": [[-5.323, 2.757, -14.413], [-0.859, 2.75, -14.426], [-3.078, 4.521, -13.212], [-7.702, 3.747, -13.18], [-0.51, 0.401, -12.955], [-5.642, 0.4, -12.949], [-3.08, 1.866, -12.735], [-5.3, 3.301, -11.348], [-0.846, 3.298, -11.352], [-7.688, 1.494, -11.243], [-7.688, 4.32, -10.113], [-3.071, 1.845, -9.935], [-5.712, 1.47, -9.757], [-0.438, 1.47, -9.757], [-4.316, 4.773, -9.706], [-1.832, 4.768, -9.707], [-6.112, 1.761, -7.922], [-0.038, 1.761, -7.923], [-4.585, 4.461, -7.855], [-1.566, 4.46, -7.855], [-7.689, 4.413, -7.888], [-3.075, 1.791, -7.748], [-7.689, 0.875, -7.322], [-6.14, 3.552, -7.3], [-0.01, 3.552, -7.3], [-3.076, 3.552, -7.207], [-4.598, 0.895, -7.184], [-1.553, 0.894, -7.184], [-9.233, 3.547, -5.379], [-1.532, 0.886, -5.313], [-6.146, 3.547, -5.378], [-7.69, 0.892, -5.395], [-3.076, 3.559, -5.319], [-4.618, 0.887, -5.313], [-7.689, 4.439, -4.753], [-9.22, 1.779, -4.731], [-4.618, 4.435, -4.717], [-6.159, 1.778, -4.731], [-1.533, 4.435, -4.717], [-3.075, 1.78, -4.71], [-7.69, 4.44, -2.836], [-9.227, 1.776, -2.836], [-4.614, 4.44, -2.836], [-6.152, 1.776, -2.836], [-1.538, 4.44, -2.836], [-3.076, 1.776, -2.836], [-6.152, 5.327, -2.205], [-7.69, 2.664, -2.205], [-3.076, 5.327, -2.205], [-4.614, 2.664, -2.205], [0.0, 0.0, -2.205], [-1.538, 2.664, -2.205], [-6.152, 5.327, -0.312], [-7.69, 2.664, -0.312], [-3.076, 5.327, -0.312], [-4.614, 2.664, -0.312], [0.0, 0.0, -0.312], [-1.538, 2.664, -0.312], [-7.69, 4.44, 0.312], [-9.227, 1.776, 0.312], [-4.614, 4.44, 0.312], [-6.152, 1.776, 0.312], [-1.538, 4.44, 0.312], [-3.076, 1.776, 0.312], [-7.69, 4.44, 2.199], [-9.227, 1.776, 2.199], [-4.614, 4.44, 2.199], [-6.152, 1.776, 2.199], [-1.538, 4.44, 2.199], [-3.076, 1.776, 2.199], [-9.227, 3.552, 2.83], [-1.538, 0.888, 2.83], [-6.152, 3.552, 2.83], [-7.69, 0.888, 2.83], [-3.076, 3.552, 2.83], [-4.614, 0.888, 2.83], [-9.228, 3.552, 4.729], [-1.537, 0.889, 4.727], [-6.153, 3.552, 4.728], [-7.691, 0.888, 4.727], [-3.076, 3.552, 4.728], [-4.614, 0.889, 4.726], [-7.691, 4.441, 5.352], [-9.227, 1.776, 5.356], [-4.614, 4.441, 5.35], [-6.154, 1.776, 5.35], [-1.537, 4.441, 5.35], [-3.076, 1.776, 5.349], [-3.076, 1.776, 7.24], [-1.537, 4.441, 7.244], [-6.154, 1.776, 7.242], [-7.692, 4.444, 7.246], [-4.615, 4.441, 7.24], [-9.228, 1.777, 7.254], [-4.615, 2.663, 7.867], [-3.075, 5.327, 7.869], [-1.544, 2.668, 7.877], [-7.687, 2.671, 7.878], [-6.153, 5.33, 7.874], [-9.23, 5.326, 7.882], [-4.614, 2.656, 9.759], [-1.55, 2.67, 9.78], [-3.073, 5.325, 9.772], [-7.684, 2.678, 9.78], [-6.154, 0.005, 9.785], [-0.004, 5.326, 9.802], [-9.231, 1.791, 10.369], [-4.612, 4.429, 10.352], [-3.085, 1.77, 10.424], [-6.148, 1.786, 10.43], [-1.55, 4.436, 10.432], [-7.684, 4.449, 10.432], [-3.11, 1.731, 12.801], [-6.16, 1.754, 12.808], [-1.507, 4.532, 12.858], [-7.688, 4.458, 12.854], [-9.216, 1.952, 12.95], [-4.564, 4.302, 13.02], [-5.048, 0.718, 15.126], [-0.63, 0.623, 15.215], [-7.535, 2.459, 15.16], [-2.777, 2.483, 15.352], [-7.426, 5.129, 16.431], [-2.867, 5.08, 16.632], [-0.496, 3.447, 16.672], [-5.197, 3.354, 16.465], [-7.42, 2.478, 18.123], [-2.874, 2.498, 18.238], [-0.52, 0.795, 18.145], [-5.16, 0.715, 18.075], [-0.521, 3.446, 19.613], [-5.165, 3.434, 19.592], [-7.447, 5.166, 19.549], [-2.843, 5.184, 19.605], [-0.53, 0.78, 21.198], [-5.155, 0.8, 21.16], [-7.439, 2.508, 21.097], [-2.863, 2.519, 21.128], [-7.476, 5.316, 22.669], [-2.833, 5.305, 22.672], [-0.529, 3.494, 22.524], [-5.167, 3.584, 22.534]]}}], "notes_on_the_results": {"notes": ["the search could add or remove atoms at the chemical potentials given, as if from a reservoir, and the interface energy includes what that gained; had the two crystals been their only source, with pure elements left over, the same cells would give 1.54 J/m², or less if those elements reacted in turn"]}, "run_times": ["structure search with the learned potential PET-MAD, 2 runs (100 to 142 atoms): 403 to 490 s each on 16 vCPUs (Intel Xeon).", "r²SCAN relaxation in our DFT code, 2 runs (100 to 142 atoms): 148 to 149 s each on 16 vCPUs (AMD EPYC, Intel Xeon).", "r²SCAN single point in our DFT code (100 atoms): 274 s on 16 vCPUs (Intel Xeon).", "r²SCAN single point in our DFT code (142 atoms): 189 s on 16 vCPUs (AMD EPYC)."]}